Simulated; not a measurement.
{"formula": "Fe4Al3", "space_group": "I4/mmm", "property": "plasma frequency and Fermi velocity", "method": {"name": "r²SCAN", "program": "The DFT code and BoltzTraP2 26.3.1", "known_error": "In our tests on 28 metals, its plasma frequencies missed the measured ones by 13% in the median and were mostly too high, most of all in the magnets Fe and FeSn, at 1.7 and 2.6 times the measured."}, "notes": ["BoltzTraP2 interpolated the bands from 312 irreducible k-points. The sums over the Fermi surface are at 300 K, without spin–orbit coupling. The plasma frequency is Drude's, unscreened. All electrons are taken to have one mean free path λ, which isn't calculated. Correlations that make electrons heavier are left out.", "These are the figures of the magnetic order that is given, and can change much with that order.", "The remaining notes are on the crystal's structure and ground state.", "r²SCAN puts the magnetic metals Cr, Fe and Co too low in energy beside many of their compounds, so one that has been made can seem unstable, most of all where that element is among its competing phases.", "r²SCAN can give a metal moments that are too large, or that the real one lacks, and can choose the wrong order."], "structure": {"cell": {"a": 3.05, "c": 19.151}, "sites": [["Fe", "4e", 0, 0, 0.1385], ["Fe", "4e", 0, 0, 0.4268], ["Al", "2a", 0, 0, 0], ["Al", "4e", 0, 0, 0.2931]], "relaxed_in": "r²SCAN", "starting_structure": "a calculated one from the Alexandria database"}, "values": {"plasma_frequency_eV": 3.06, "rms_fermi_velocity_1e5_m_per_s": 3.64, "resistivity_times_mean_free_path_1e-16_ohm_m2": 22.2, "lowest_plasma_frequency_eV": 2.21, "highest_plasma_frequency_eV": 3.41, "resistivity_times_mean_free_path_along_best_axis_1e-16_ohm_m2": 18.6, "resistivity_times_mean_free_path_along_worst_axis_1e-16_ohm_m2": 36.5}, "ground_state": {"method": "r²SCAN", "program": "dft", "energy_above_hull_meV_per_atom": 38, "magnetic_order": "antiferromagnetic"}, "notes_on_the_results": {"notes": ["The plasma frequency is 3.41 eV in the ab plane and 2.21 along c, with a root mean square of 3.06.", "The resistivity times λ is 18.6 × 10⁻¹⁶ Ω m² in the ab plane and 36.5 along c, with a harmonic mean of 22.2."]}, "run_times": {"this_property": ["r²SCAN single point with band energies, 5 runs (14 atoms, 512 k-points, spin-polarised): from 12 s (bands at 63 k-points) to 31 s (bands at 312 k-points) on 16 vCPUs (AMD EPYC), summing to 2.0 min.", "BoltzTraP2, band interpolation and Boltzmann transport, 3 runs (14 atoms, 22 bands): from 7 s (63 irreducible k-points) to 10 s (312 irreducible k-points) on 4 vCPUs (Intel Xeon), summing to 27 s.", "Together these used 33 vCPU-minutes."]}}